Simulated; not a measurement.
{"formula": "URuGa5", "space_group": "P4/mmm", "property": "magnetic ground state among collinear orders", "method": {"name": "r²SCAN", "program": "dft", "known_error": "On compounds of Ce, Yb and the actinides in our tests, it told rightly whether a magnet has a net moment or is an antiferromagnet in 29 of 41, and gave moments to 30 of 43 that have no magnetic order."}, "notes": ["The moments are spins alone, and a site's is that within a sphere whose radius is about 0.4 of its atom's shortest bond.", "The values with spin–orbit coupling rest on a further run, with no atom moved and the spins started along c. All the others leave it out.", "A partly filled 5f shell has several states in r²SCAN, and a calculation can end in one that is up to 0.1 eV per atom above the lowest, with another gap and another ranking of the magnetic orders. In our tests, r²SCAN's volumes for metals with moments on uranium ran from 4% too small to 7% too large.", "The moments on uranium are the spins alone, without the orbital moment, which opposes the spin and is usually as large or larger. The real moments on uranium, and their order, may be quite different, and in many such metals they vanish.", "The fillings of the 5f orbitals in these states weren't compared, so some of the difference between them may not be a coupling of the spins.", "DFT can miss strong correlation in the 5f bands of uranium, so the real states at the Fermi level may be quite different.", "r²SCAN can give a metal moments that are too large, or that the real one lacks, and can choose the wrong order."], "caution": "Some of these results are doubtful; see the notes after them.", "structure": {"cell": {"a": 4.315, "c": 6.794}, "sites": [["U", "1a", 0, 0, 0], ["Ru", "1b", 0, 0, 0.5], ["Ga", "1c", 0.5, 0.5, 0], ["Ga", "4i", 0, 0.5, 0.3043]], "relaxed_in": "r²SCAN", "starting_structure": "a calculated one from the Materials Project"}, "values": {"magnetic_order": "antiferromagnetic", "kind_of_order_is_decided_in_this_method": true, "net_moment_μB_per_formula_unit": 0.0, "site_moments_μB": {"U": [2.23, -2.23], "Ru": [0.16, -0.16]}, "with_spin_orbit": {"sizes_of_spin_moments_μB": {"U": 2.04, "Ru": 0.14}}, "without_it_on_the_same_k_points": {"sizes_of_spin_moments_μB": {"U": 2.23, "Ru": 0.17}}, "list_of_orders": [{"order": "the ground state's order (spins opposed in all of the U–U pairs at 4.34 Å and none at 6.73 Å)", "energy_meV_per_magnetic_atom": -157}, {"order": "spins opposed in all of the U–U pairs at 4.34 Å and all at 6.73 Å", "energy_meV_per_magnetic_atom": -126}, {"order": "spins opposed in half of the U–U pairs at 4.34 Å and none at 6.73 Å", "energy_meV_per_magnetic_atom": -106}, {"order": "spins opposed in half of the U–U pairs at 4.34 Å and all at 6.73 Å", "energy_meV_per_magnetic_atom": -88}, {"order": "parallel spins", "energy_meV_per_magnetic_atom": 0}]}, "measured": ["Measurements find no magnetic order (quoted by Kaneko et al., Physica B Condensed Matter, 2003)."], "ground_state": {"method": "r²SCAN", "program": "dft", "energy_above_hull_meV_per_atom": 0}, "notes_on_the_results": {"notes": ["By their coarse meshes of k-points, the list's energies can be several meV off.", "Spins are opposed in all of the U–U pairs at 4.31 Å and in none at 6.10 Å. The spins form alternating (110) layers, 3.1 Å apart.", "This is the lowest state found from seven collinear starts. The list's distances and energies, per U, are from rougher runs with fewer k-points, on the structure relaxed from parallel spins. With the two compared states relaxed and with the full k-points, this state lies 156 meV per U below parallel spins. The list leaves out further states, from +38 up."]}}